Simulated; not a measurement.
{"formula": "Li3CrV2Se6", "space_group": "C2/m", "property": "orbital make-up of the electronic states", "method": {"name": "r²SCAN, with Löwdin's projections of the states", "program": "our DFT code", "known_error": "In our tests on 61 crystals, our DFT code and VASP agreed within 0.05 eV on a centre and 1 point on a share nine times in ten, but another choice of orbitals often changes a share by 10 to 60% of itself, and typically moves a centre by 0.1 eV, or by 0.3 for an early metal's d and 0.7 for a metal's p."}, "notes": ["Our DFT code projects the states on free atoms' orbitals, made orthogonal by Löwdin's method, and our own script averages over energy, so counts and shares are approximate.", "A shell's centre is the mean energy of the middle 80% of its filled states, over all its element's atoms, and its marks are the means around their 10% and 90% points. Its count includes its share of the bonds, so a formally empty shell has one too.", "Energies are from the Fermi level, and states are counted down to −17 eV. A shell may have gaps between its marks, so its centre is a mean and needn't be a level. Weight in a distant band can pull a mark far out, and the centre too.", "Densities of states are of both spins, and are converged to about 5%, except beside narrow peaks and in dips. Those at the Fermi level are averaged over about 0.1 eV, so beside a steep edge they take in its tail.", "The rest of the states lies in shells that aren't named, such as most elements' outer s, or in no orbital, as between the atoms. Most metals' empty p shells aren't projected on, so their neighbours' counts and shares take in part of that weight.", "These states are calculated without spin–orbit coupling, which would split Se 4p.", "The remaining notes are on the crystal's structure and ground state.", "Without a U, r²SCAN can turn an insulating sulfide or selenide with moments into a metal, as r²SCAN did GaV₄S₈ in our tests, though most such metals had no gap in HSE06 either.", "r²SCAN can give a metal moments that are too large, or that the real one lacks, and can choose the wrong order."], "caution": "The crystal's structure or ground state is in some doubt; see the notes after the results.", "structure": {"cell": {"a": 6.44, "b": 10.986, "c": 6.661, "beta": 108.85}, "sites": [["Li", "2a", 0, 0, 0], ["Li", "4g", 0, 0.3241, 0], ["Cr", "2d", 0, 0.5, 0.5], ["V", "4h", 0, 0.1535, 0.5], ["Se", "4i", 0.2533, 0, 0.7358], ["Se", "8j", 0.2369, 0.3334, 0.7241]], "relaxed_in": "r²SCAN", "starting_structure": "a calculated one from the Alexandria database"}, "values": {"filled_shells": {"Cr 3d": {"electrons_per_atom": 4.7, "centre_eV": -2.34, "lower_mark_eV": -4.8, "upper_mark_eV": -1.0}, "V 3d": {"electrons_per_atom": 3.7, "centre_eV": -1.62, "lower_mark_eV": -4.5, "upper_mark_eV": -0.2}, "Se 4p": {"electrons_per_atom": 4.8, "centre_eV": -2.98, "lower_mark_eV": -4.7, "upper_mark_eV": -1.2}}, "states_at_the_fermi_level_per_eV_per_atom": 0.26, "mean_states_per_eV_per_atom_in_ranges_from_the_fermi_level": {"−1.5 to 0 eV": 0.51, "−0.3 to 0 eV": 0.4, "0 to 0.3 eV": 0.24, "0 to 1.5 eV": 0.18}, "shares_at_the_fermi_level_percent": {"V 3d": 62, "Se 4p": 34, "Cr 3d": 2, "the rest": 2}, "states_at_the_fermi_level_per_eV_per_atom_of_its_element": {"Cr 3d": 0.053, "V 3d": 0.97, "Se 4p": 0.17}}, "ground_state": {"method": "r²SCAN", "program": "our DFT code", "energy_above_hull_meV_per_atom": 23, "magnetic_order": "ferromagnetic", "kind_of_order_is_decided_in_this_method": false}, "notes_on_the_results": {"notes": ["Within 1.5 eV of the Fermi level the density of states, per eV and atom and averaged over about 0.1 eV, is highest (0.76) at the lower end of that range. Unaveraged, it is under 0.002, as in a gap or a very light band, from about +0.69 to +1.24 eV.", "The remaining notes are on the crystal's structure and ground state.", "The magnetic order is undecided, since the lowest states are too close to rank with confidence."]}, "run_times": {"this_property": ["Our DFT code, r²SCAN single point with density of states (12 atoms, 294 k-points, 1,859-point k-mesh for the density of states, spin-polarised): 3.1 min on 16 vCPUs (Intel Xeon)."]}}